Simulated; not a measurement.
{"formula": "KPb2LaCl8", "space_group": "Pmmm", "property": "electric field gradients and quadrupole couplings", "method": {"name": "r²SCAN+rVV10", "program": "dft", "known_error": "In our tests on 74 crystals, 83 quadrupole couplings of various elements lay typically 10% from the measured ones, and within 25% four times in five, though small ones can be far off."}, "notes": ["The gradients are for atoms at rest. Vzz is the tensor's principal value of largest size. A coupling is the size of eQVzz/h, for the isotope's tabulated quadrupole moment Q (Stone, IAEA, INDC(NDS)-0833, 2021). A site's number counts its element's sites in the structure's order.", "Spin–orbit coupling is left out, which can move the gradients at and beside Pb. In our tests it moved some heavy elements' by next to nothing, and Bi's in Bi₂Se₃ by over half.", "We haven't compared a gradient at Pb with measurement, so the known error doesn't cover it.", "The remaining notes are on the crystal's structure and ground state.", "Without spin–orbit coupling, the gap in r²SCAN+rVV10 of a halide of Tl or Pb is typically about 10% too narrow.", "With spin–orbit coupling a gap in r²SCAN+rVV10 is usually too narrow, so it needn't be nearer the real one than the gap without."], "caution": "Some of these results are doubtful; see the notes after them.", "structure": {"cell": {"a": 4.95, "b": 7.017, "c": 9.814}, "sites": [["K", "1a", 0, 0, 0], ["Pb", "2t", 0.5, 0.5, 0.2339], ["La", "1c", 0, 0, 0.5], ["Cl", "2o", 0.5, 0.2618, 0], ["Cl", "2p", 0.5, 0.2335, 0.5], ["Cl", "4u", 0, 0.2516, 0.2666]], "relaxed_in": "r²SCAN+rVV10", "starting_structure": "a calculated one from the Alexandria database"}, "values": {"sites": {"K": {"Vzz_1e21_V_per_m2": 0.55, "asymmetry": 0.48, "isotope": "39K", "quadrupole_coupling_size_MHz": 0.806, "highest_NQR_line_MHz": 0.418}, "Pb": {"Vzz_1e21_V_per_m2": -7.97, "asymmetry": 0.9}, "La": {"Vzz_1e21_V_per_m2": 3.38, "asymmetry": 0.12, "isotope": "139La", "quadrupole_coupling_size_MHz": 16.8, "highest_NQR_line_MHz": 3.6}, "Cl1": {"Vzz_1e21_V_per_m2": 6.31, "asymmetry": 0.7, "Vzz_axis": "along c", "isotope": "35Cl", "quadrupole_coupling_size_MHz": 12.5, "highest_NQR_line_MHz": 6.72}, "Cl2": {"Vzz_1e21_V_per_m2": -1.78, "asymmetry": 0.91, "Vzz_axis": "along c", "isotope": "35Cl", "quadrupole_coupling_size_MHz": 3.51, "highest_NQR_line_MHz": 1.98}, "Cl3": {"Vzz_1e21_V_per_m2": -4.36, "asymmetry": 0.34, "Vzz_axis": "towards a neighbouring K", "isotope": "35Cl", "quadrupole_coupling_size_MHz": 8.61, "highest_NQR_line_MHz": 4.39}}}, "ground_state": {"method": "r²SCAN+rVV10", "program": "dft", "energy_above_hull_meV_per_atom": 47, "magnetic_order": "none"}, "notes_on_the_results": {"notes": ["By Löwdin's projections, Cl1's p orbital along the axis of Vzz holds 1.76 electrons, and the two across it 1.90 each on average; Cl2's p orbital along the axis of Vzz holds 1.85 electrons, and the two across it 1.81 each on average; Cl3's p orbital along the axis of Vzz holds 1.90 electrons, and the two across it 1.80 each on average. These counts move charge from anions to cations, so they compare only between sites with like neighbours, and to about 0.03 electron. In our tests an imbalance of under 0.2 electron followed the gradient poorly.", "Where the asymmetry is near 1, Vzz's sign and axis say little.", "The remaining notes are on the crystal's structure and ground state.", "The crystal's relaxation moved far from the starting structure.", "The crystal's relaxation began in space group P2/m with 12 atoms in the primitive cell, and ended within 0.03 Å of the higher symmetry of space group Pmmm."]}, "run_times": {"this_property": ["r²SCAN+rVV10 single point with electric field gradients (12 atoms, 108 k-points): 36 s on 4 vCPUs (Intel Xeon).", "r²SCAN+rVV10 single point (12 atoms, 108 k-points): 40 s on 4 vCPUs (Intel Xeon).", "Together these used 5.1 vCPU-minutes."]}}